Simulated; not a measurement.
{"title": "an adsorbed AlF taking F from the terrace, and leaving as AlF₂, on Al(111) with 4 F on the cell's terrace", "sort": "a metal adatom's uptake of a ligand, and its desorption", "process": "chemical etching, by neutral molecules or atoms in a vacuum, with no ions, light or solvent", "equation": "*AlF + *F → AlF₂(g)", "notation": "A star marks an atom or group that is bound to the metal, and (g) one molecule in the gas. The adatom is written with every ligand that touches it, whether or not that also touches the terrace.", "surface": "Al(111), with one Al adatom as *AlF, and 4 further F on the terrace in each cell (3.6 per nm²). A learned potential relaxed 240 arrangements, and DFT 3 of the lowest that have just those ligands on the adatom, a further F near it and a whole terrace. The lowest that kept those ligands and the terrace in DFT began the search for paths. But the energies count from a form that r²SCAN+rVV10 puts about 0.23 eV lower. It came from a later check, which compared the minima that DFT had already met with any new ones that a learned potential proposed and DFT relaxed, with the further F at any distance. Another may be lower still.", "series": [{"series": "A metal's adatom takes a ligand from the terrace and desorbs (the element that it takes: F; the atoms of that element that it already has: 1; its other ligands, which are O atoms: 0; the atoms of that element on the cell's terrace: 4)", "what_changes": "the metal and its face", "here": "Al on Al(111)"}, {"series": "A metal's adatom takes a ligand from the terrace and desorbs (the metal and its face: Al on Al(111); the atoms of that element that it already has: 1; its other ligands, which are O atoms: 0; the atoms of that element on the cell's terrace: 4)", "what_changes": "the element that it takes", "here": "F"}, {"series": "A metal's adatom takes a ligand from the terrace and desorbs (the metal and its face: Al on Al(111); the element that it takes: F; its other ligands, which are O atoms: 0; the atoms of that element on the cell's terrace: 4)", "what_changes": "the atoms of that element that it already has", "here": 1}, {"series": "A metal's adatom takes a ligand from the terrace and desorbs (the metal and its face: Al on Al(111); the element that it takes: F; the atoms of that element that it already has: 1; its other ligands, which are O atoms: 0)", "what_changes": "the atoms of that element on the cell's terrace", "here": 4}], "method": {"slab": "The slab was cut from the bulk crystal, with 4 atomic layers. The lowest 2 are held at the bulk's places. For this record DFT relaxed all but the 32 held atoms of the slab's 70 (Al₆₅F₅), in a periodic cell of 11.28 by 11.28 Å at 120° (1.10 nm²) that is 22.5 Å high.", "dft": "Plane-wave PAW DFT, with a cutoff of 570 eV (around which the plane waves fade out), a 3×3 mesh of k-points centred on Γ, Gaussian smearing of 0.2 eV and a dipole correction. Each gas is one molecule in a box, at the same cutoff. Structures were converged on r²SCAN+rVV10's own forces, to 0.03 eV/Å unless a doubt says otherwise, by our optimiser, in which a learned potential only chooses the next point. Each energy is then a single point with a search for lower electronic states, magnetic ones included. The values in rev-vdW-DF2 and RPBE are such single points on r²SCAN+rVV10's structures, and not those methods' own minima or saddles. RPBE has no dispersion term, so can put a state that dispersion binds, as it does a large adsorbed molecule, far too high.", "search": "Paths were searched with the potential PET-MAD (PET-MAD-S 1.6, learned from r²SCAN without spin), with D3(BJ) added. From 4 choices of reacting atoms it relaxed 380 poses with the bonds half made, tried to climb from 12 of them to saddles, and drove the bonds from 40 other starts, and found 40 paths, repeats included. The choices were of these sorts: with F pulled along the terrace; with F pulled off the terrace. 5 of the lowest paths were then tried in DFT. Each saddle has a negative curvature in DFT, and was followed down on both sides. A lower path, or another reaction altogether, may exist. Beside those counts, a second search from 51 new starts, with another learned potential, offered DFT one further path. The path from those searches leaves out a move of over 1 Å on the terrace. So a learned potential tried 183 hops, turns and uptakes, in search of a whole route, with any minima that the terrace's symmetry or an exchange of like atoms relates taken as one. DFT sized 1 route, by a few steps of relaxation at new minima, and across the proposed modes of new saddles. The record gives the best that DFT then followed, with each saddle converged and followed down on both sides. Not every saddle's vibrations were calculated, and at those without, only a few directions were tested for a second negative curvature.", "zero_point_terms": "They are harmonic, from the vibrations of 9 atoms at and around the reacting bonds, with all the others held.", "warnings": "The optimiser's points go through the program's interface for dynamics, which can warn of a trajectory's energy whenever the search jumps to an unrelated structure. A real change of electronic state at a given structure shows against its single point, and is then listed as a doubt."}, "known_errors": ["This sort of step hasn't been checked against measurements. In a related check of 14 measured bonds of H, O, Cl and I atoms to metals, r²SCAN+rVV10 overbound by a mean 12% (28% in the four with a halogen), where RPBE erred by 5%.", "In 25 such steps whose site and path were searched again, from other seeds and harder, the barrier moved by a mean 0.09 eV (16%). It fell by 0.1 to 0.2 eV in four, and rose by 0.1 to 0.5 eV in six. ", "Energies are electronic ones, extrapolated to no smearing, with no zero-point, thermal or entropy terms and no spin–orbit coupling. They hold for this slab and coverage, and the slab's size wasn't varied for this case.", "The adatom stands for one that a step edge, an ion or earlier etching has supplied, and the cost of making it isn't included. Real metals often etch through a thicker reacted layer, or as dimers and trimers, which weren't calculated."], "doubts": ["The leaving molecule has an open shell, for which semilocal DFT without spin–orbit coupling is less sure. That bears only on the energies to the gas.", "Some of these results are doubtful; see the notes after them."], "reacting_bonds": {"mechanism_searched": "The adatom binds one more F, which may also stay bound to the terrace. The path ends at the adsorbed AlF₂, if that has a minimum, and the desorption is then given only as an energy.", "bonds_to_form": ["Al65–F67"], "bonds_free_to_break_or_stay": ["Al60–F67"]}, "outcome": "Two saddles were found on the path. The step's largest rise is from the path's end to the products apart. The barrier's saddle is that of the approach across the terrace, with the new bond's atoms still 4.0 Å apart. At the path's end the new ligand is on 1 terrace atom.", "values": [{"quantity": "barrier", "definition": "The energy of saddle 2 less that of the surface before the step. It's the path's largest rise from a minimum to a later saddle.", "eV": {"r²SCAN+rVV10": 0.0, "rev-vdW-DF2": 0.03, "RPBE": 0.01}, "agreement": "The slab's 2 methods with dispersion span 0.03 eV.", "zero_point_term_to_add_eV": {"r²SCAN+rVV10": -0.01}}, {"quantity": "reverse barrier", "definition": "The energy of saddle 2 less that of the path's end. It's the largest such rise on the way back from the path's end, from a minimum that has the new bond, and before any clearly lower one that lacks it.", "eV": {"r²SCAN+rVV10": 0.6, "rev-vdW-DF2": 0.5, "RPBE": 0.43}, "agreement": "The slab's 2 methods with dispersion span 0.10 eV, or 17% of r²SCAN+rVV10's value.", "zero_point_term_to_add_eV": {"r²SCAN+rVV10": -0.02}}, {"quantity": "largest rise", "definition": "Each method's own largest rise from one state to a later one, between the reactants and the products, among the states that it calculated. In r²SCAN+rVV10 it's from the path's end to the products apart.", "eV": {"r²SCAN+rVV10": 2.32, "rev-vdW-DF2": 2.16, "RPBE": 1.73}, "agreement": "The slab's 2 methods with dispersion span 0.16 eV, or 7% of r²SCAN+rVV10's value.", "zero_point_term_to_add_eV": {"r²SCAN+rVV10": -0.04}}, {"quantity": "reaction energy", "definition": "The energy of the products apart less that of the surface before the step. It's negative where the step releases energy. The surface after is the lowest of 7 relaxed forms.", "eV": {"r²SCAN+rVV10": 1.72, "rev-vdW-DF2": 1.69, "RPBE": 1.32}, "agreement": "The slab's 2 methods with dispersion agree on the sign, and span 0.03 eV, or 2% of r²SCAN+rVV10's value. RPBE, without dispersion, has the same sign as r²SCAN+rVV10.", "zero_point_term_to_add_eV": {"r²SCAN+rVV10": -0.03}}, {"quantity": "reaction energy before anything leaves", "definition": "The energy of the path's end less that of the surface before the step. The path's end may not be the adsorbed product's lowest form.", "eV": {"r²SCAN+rVV10": -0.6, "rev-vdW-DF2": -0.47, "RPBE": -0.42}, "agreement": "The slab's 2 methods with dispersion agree on the sign, and span 0.13 eV, or 22% of r²SCAN+rVV10's value. RPBE, without dispersion, has the same sign as r²SCAN+rVV10.", "zero_point_term_to_add_eV": {"r²SCAN+rVV10": 0.01}}, {"quantity": "desorption energy of what leaves", "definition": "The energy of the products apart less that of the path's end. It includes the surface's relaxation afterwards, and no barrier to it was searched for. The path's end may not be the adsorbed product's lowest form.", "eV": {"r²SCAN+rVV10": 2.32, "rev-vdW-DF2": 2.16, "RPBE": 1.73}, "agreement": "The slab's 2 methods with dispersion agree on the sign, and span 0.16 eV, or 7% of r²SCAN+rVV10's value. RPBE, without dispersion, has the same sign as r²SCAN+rVV10.", "zero_point_term_to_add_eV": {"r²SCAN+rVV10": -0.04}}], "rate_constants": {"about": "log₁₀ of rates in s⁻¹ over one saddle at one site, by harmonic transition-state theory. Each takes its method's energies, and r²SCAN+rVV10's quantum vibrations of the atoms that the zero-point terms cover, with those under 50 cm⁻¹ raised to that. The spread is that of the methods with dispersion. It isn't the whole error, since tunnelling, other paths, anharmonic motion and the other atoms' entropy are left out. None is given where a barrier is too low for the theory, or from a molecule that the method binds by under 3kT. They haven't been checked against measurements, and aren't rates of growth or etching.", "tables": [{"of": "Backwards from the path's end over saddle 2.", "rates": [{"celsius": 25, "log10_per_second": {"r²SCAN+rVV10": 3.4, "rev-vdW-DF2": 5.1, "RPBE": 6.2}, "spread_in_decades": 1.7}, {"celsius": 250, "log10_per_second": {"r²SCAN+rVV10": 7.7, "rev-vdW-DF2": 8.7, "RPBE": 9.3}, "spread_in_decades": 1.0}, {"celsius": 600, "log10_per_second": {"r²SCAN+rVV10": 10.0, "rev-vdW-DF2": 10.6, "RPBE": 11.0}, "spread_in_decades": 0.6}]}]}, "notes": ["In the surface after the step the other adsorbed F atoms are in the lowest arrangement that was relaxed for this record, so the energies to the gas include their rearranging.", "A separate search found no form of the adsorbed product that lies more than 0.05 eV below the path's end in r²SCAN+rVV10."], "states": {"about": "All of these are r²SCAN+rVV10's, unless a key names another method. An atom's number is its place in the cell, and a bonded neighbour is any atom within about 1.3 times the sum of the covalent radii, which at a saddle can be a mere contact. Energies count from the surface before the step, with any arriving gas far away. An imaginary wavenumber is from DFT's curvature along a direction that the optimiser's model gave, so its size is a lower limit. Bader's charges are left out where their basins were doubtful, and on a slab with covalent bonds between like atoms, where their signs can mislead. Löwdin's are on another scale, and are too positive by the electrons that their orbitals miss, as their mean shows. Atoms' moments are Hirshfeld's. Where a molecule has no bound empty level, its LUMO is a state of its box. The dipole is the whole cell's, and is positive where its positive end is on top.", "in_order": [{"state": "the surface before the step", "is": "a minimum", "energy_eV": 0.0, "lengths_Å": {"Al65–F67": 4.32, "Al60–F67": 1.67}, "bonded_neighbours_Å": {"Al60": "F67 1.67, Al56 2.72, Al64 2.76, Al61 2.81, Al55 2.82, Al59 2.85, Al57 3.02", "Al65": "F66 1.65, Al56 2.58, Al52 2.58, Al53 2.80, Al51 3.02", "F67": "Al60 1.67"}, "loewdin_charges_e": {"Al60": 0.63, "Al65": 0.76, "F67": -0.53, "mean of all atoms": 0.05}, "work_function_eV": 5.16, "dipole_e_Å": -0.64}, {"state": "the path's start", "is": "a minimum", "energy_eV": 0.0, "lengths_Å": {"Al65–F67": 4.32, "Al60–F67": 1.67}}, {"state": "saddle 1", "is": "a saddle", "energy_eV": 0.0, "lengths_Å": {"Al65–F67": 4.3, "Al60–F67": 1.68}, "angles_deg": {"Al60–F67–Al65": 86}, "imaginary_wavenumber_per_cm": 27, "bonded_neighbours_Å": {"Al60": "F67 1.68, Al56 2.74, Al61 2.78, Al55 2.81, Al64 2.81, Al59 2.83, Al57 2.96", "Al65": "F66 1.65, Al56 2.60, Al52 2.61, Al53 2.71", "F67": "Al60 1.68"}, "loewdin_charges_e": {"Al60": 0.59, "Al65": 0.77, "F67": -0.53, "mean of all atoms": 0.05}, "work_function_eV": 5.13, "dipole_e_Å": -0.62}, {"state": "intermediate 1", "is": "a minimum", "energy_eV": 0.0, "lengths_Å": {"Al65–F67": 4.3, "Al60–F67": 1.68}, "other_bonds_since_the_reactants": "Al51–Al65 parted"}, {"state": "saddle 2", "is": "a saddle", "energy_eV": 0.0, "lengths_Å": {"Al65–F67": 4.01, "Al60–F67": 1.68}, "angles_deg": {"Al60–F67–Al65": 86}, "imaginary_wavenumber_per_cm": 29, "bonded_neighbours_Å": {"Al60": "F67 1.68, Al61 2.75, Al56 2.78, Al55 2.80, Al59 2.80, Al64 2.90, Al57 2.95", "Al65": "F66 1.65, Al53 2.58, Al56 2.59, Al52 2.80", "F67": "Al60 1.68"}, "loewdin_charges_e": {"Al60": 0.58, "Al65": 0.77, "F67": -0.53, "mean of all atoms": 0.05}, "work_function_eV": 5.12, "dipole_e_Å": -0.62, "other_bonds_since_the_reactants": "Al51–Al65 parted"}, {"state": "the path's end", "is": "a minimum", "energy_eV": -0.6, "lengths_Å": {"Al65–F67": 1.8, "Al60–F67": 1.9}, "bonded_neighbours_Å": {"Al60": "F67 1.90, 10 Al at 2.74 to 3.08", "Al65": "F66 1.65, F67 1.80, Al57 2.63, Al56 2.63, Al60 2.84", "F67": "Al65 1.80, Al60 1.90"}, "loewdin_charges_e": {"Al60": 0.35, "Al65": 1.03, "F67": -0.48, "mean of all atoms": 0.05}, "work_function_eV": 4.78, "dipole_e_Å": -0.4, "other_bonds_since_the_reactants": "Al57–Al65 and Al60–Al65 formed, and Al51–Al65, Al52–Al65 and Al53–Al65 parted"}, {"state": "the surface after the step", "is": "a minimum", "bonded_neighbours_Å": {"Al60": "9 Al at 2.72 to 2.86"}, "loewdin_charges_e": {"Al60": 0.05, "mean of all atoms": 0.05}, "work_function_eV": 4.2, "dipole_e_Å": -0.03}, {"state": "the leaving gas", "is": "a molecule of AlF₂", "lengths_Å": {"Al65–F67": 1.64}, "bonded_neighbours_Å": {"Al65": "F67 1.64, F66 1.64", "F67": "Al65 1.64"}, "bader_charges_e": {"Al65": 1.78, "F67": -0.89}, "loewdin_charges_e": {"Al65": 1.23, "F67": -0.54, "mean of all atoms": 0.05}, "moments_muB": {"molecule": 1.0, "Al65": 0.87}, "homo_lumo_gap_eV": {"r²SCAN+rVV10": 2.51}}]}, "structures": {"about": "Positions in Å of the reacting groups and the atoms that hold them, with the vacuum along +z. The minima and saddles are r²SCAN+rVV10's. The slab is periodic in its plane, so two bonded atoms may be printed a cell apart.", "the path's start": "Al43 7.05 2.45 10.58; Al44 5.69 4.88 10.57; Al48 8.44 4.84 10.50; Al51 2.65 1.95 12.86; Al52 1.12 4.16 12.88; Al53 2.83 6.42 13.03; Al55 5.73 1.59 12.94; Al56 4.49 4.04 12.85; Al57 5.69 6.54 12.88; Al59 8.48 1.59 12.84; Al60 7.11 3.98 13.59; Al61 8.36 6.32 12.69; Al64 9.76 4.03 12.81; Al65 2.83 4.25 14.81; F66 2.79 4.09 16.45; F67 7.12 4.05 15.26", "saddle 1": "Al43 7.04 2.46 10.58; Al44 5.68 4.87 10.60; Al48 8.44 4.84 10.51; Al51 2.67 1.86 12.80; Al52 1.20 4.13 12.90; Al53 2.82 6.51 12.99; Al55 5.70 1.59 12.94; Al56 4.39 4.03 12.87; Al57 5.67 6.54 12.88; Al59 8.48 1.61 12.83; Al60 7.07 3.99 13.46; Al61 8.37 6.33 12.69; Al64 9.80 4.04 12.81; Al65 2.85 4.57 14.89; F66 2.83 4.45 16.53; F67 7.10 4.04 15.13", "saddle 2": "Al43 7.04 2.47 10.59; Al44 5.67 4.87 10.64; Al48 8.45 4.84 10.52; Al51 2.69 1.73 12.71; Al52 1.41 4.16 13.01; Al53 2.76 6.66 12.89; Al55 5.68 1.57 12.95; Al56 4.31 3.93 12.86; Al57 5.56 6.49 12.97; Al59 8.51 1.66 12.82; Al60 7.04 3.97 13.41; Al61 8.32 6.30 12.71; Al64 9.89 4.06 12.84; Al65 3.24 5.11 14.90; F66 3.26 5.16 16.55; F67 7.09 3.99 15.09", "the path's end": "Al43 7.03 2.45 10.58; Al44 5.66 4.87 10.71; Al48 8.44 4.85 10.52; Al51 2.67 1.76 12.72; Al52 1.35 4.14 12.90; Al53 2.81 6.52 12.92; Al55 5.64 1.57 12.94; Al56 4.16 4.01 12.96; Al57 5.66 6.61 12.96; Al59 8.48 1.62 12.85; Al60 7.07 3.95 13.12; Al61 8.39 6.34 12.70; Al64 9.86 4.05 12.85; Al65 5.33 5.08 15.07; F66 4.94 5.30 16.66; F67 6.87 4.16 15.01"}, "notes_on_the_results": {"doubts": ["At saddle 2 none of the step's own bonds is clearly forming or breaking: each is either well beyond a bond's length or little changed by the unstable mode, in which Al65 moves most. So it's either a very loose saddle or that of another motion on the way, such as a group's turning. Values that rest on it are this path's, and a better path may lie lower."]}, "run_times": ["search for an adatom's site with the learned potential PET-MAD and D3(BJ), 2 runs (70 atoms): 481 to 901 s each on 16 vCPUs (AMD EPYC).", "r²SCAN+rVV10 relaxation, with the learned potential PET-MAD choosing the steps, 17 runs (67 to 70 atoms): 43 to 643 s each on 16 vCPUs (AMD EPYC, AMD EPYC 9755, Intel Xeon, Intel Xeon Platinum 8488C).", "r²SCAN+rVV10 single point, with a search for lower electronic states, 25 runs (67 to 70 atoms): 107 to 476 s each on 16 vCPUs (AMD EPYC, AMD EPYC 9755, Intel Xeon).", "r²SCAN+rVV10 relaxations of a molecule in the DFT code, from several shapes and spins (3 atoms): 200 s on 8 vCPUs (AMD EPYC).", "starts for a second search with the learned potential PET-MAD and D3(BJ), 2 runs (70 atoms): 277 to 279 s each on 8 vCPUs (AMD EPYC).", "searches for saddles and their ends with a learned potential, and not DFT, 7 runs (70 atoms): 24 to 136 s each on one shared H100.", "single points on a second search's paths with the learned potential PET-MAD and D3(BJ), 2 runs (70 atoms): 48 to 50 s each on 4 vCPUs (AMD EPYC).", "search for the step's paths with the learned potential PET-MAD and D3(BJ), 2 runs (70 atoms): 1,382 to 2,115 s each on 16 vCPUs (AMD EPYC).", "r²SCAN+rVV10 search for saddles and their ends in the DFT code, with the learned potential PET-MAD choosing the steps, 2 runs (70 atoms): 1,884 to 2,277 s each on 16 vCPUs (AMD EPYC, AMD EPYC 9755).", "relaxations with the learned potential PET-MAD and D3(BJ) (67 atoms): 696 s on 8 vCPUs (AMD EPYC).", "r²SCAN+rVV10 relaxation of a molecule in the DFT code, with the learned potential PET-MAD choosing the steps, 2 runs (3 atoms): 40 to 55 s each on 8 vCPUs (AMD EPYC).", "r²SCAN+rVV10 single point of a molecule in the DFT code, with a search for lower electronic states, 2 runs (3 atoms): 33 to 35 s each on 8 vCPUs (AMD EPYC).", "rev-vdW-DF2 single point of a molecule in the DFT code, with a search for lower electronic states (3 atoms): 35 s on 8 vCPUs (AMD EPYC).", "RPBE single point of a molecule in the DFT code, with a search for lower electronic states (3 atoms): 23 s on 8 vCPUs (AMD EPYC).", "rev-vdW-DF2 single point, with a search for lower electronic states, 2 runs (70 atoms): 171 to 194 s each on 16 vCPUs (AMD EPYC 9755).", "RPBE single point, with a search for lower electronic states, 2 runs (70 atoms): 125 to 136 s each on 16 vCPUs (AMD EPYC 9755).", "rev-vdW-DF2 single points on 4 structures in the DFT code, with a search for lower electronic states (70 atoms): 543 s on 16 vCPUs (AMD EPYC 9755).", "RPBE single points on 4 structures in the DFT code, with a search for lower electronic states (70 atoms): 512 s on 16 vCPUs (AMD EPYC 9755).", "r²SCAN+rVV10 force constants by finite differences in the DFT code, 7 runs (67 to 70 atoms): 459 to 1,170 s each on 16 vCPUs (AMD EPYC, AMD EPYC 9755, Intel Xeon).", "r²SCAN+rVV10 force constants by finite differences in the DFT code (3 atoms): 179 s on 8 vCPUs (AMD EPYC).", "relaxations with a learned potential, and not DFT (70 atoms): 1 s on one shared H100.", "r²SCAN+rVV10 rough relaxation of a proposed saddle across its mode in the DFT code, with the learned potential PET-MAD choosing the steps, 2 runs (70 atoms): 102 to 132 s each on 16 vCPUs (AMD EPYC 9755).", "r²SCAN+rVV10 rough relaxation of a proposed minimum in the DFT code, with the learned potential PET-MAD choosing the steps (70 atoms): 106 s on 16 vCPUs (AMD EPYC 9755).", "rev-vdW-DF2 single points on 3 structures in the DFT code, with a search for lower electronic states (70 atoms): 503 s on 16 vCPUs (AMD EPYC 9755).", "RPBE single points on 3 structures in the DFT code, with a search for lower electronic states (70 atoms): 383 s on 16 vCPUs (Intel Xeon 6975P-C)."]}